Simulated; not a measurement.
{"molecule": "CoCp(SMe2)", "what": "How (cyclopentadienyl)(dimethyl sulfide)cobalt ionises, takes up an electron and breaks into ions, in the gas", "formula": "C7H11CoS", "ligands": {"Cp": "cyclopentadienyl", "SMe2": "dimethyl sulfide"}, "about": "Each species is calculated as one molecule in vacuum, in its lowest form found. Molecules are chosen to fill series, and some have never been made.", "series": ["The ions of MCp(SMe2), in the gas", "The ions of CoCpL (L neutral), in the gas", "Ions by the loss of Cp from MCp(SMe2), in the gas", "Ions by the loss of Cp from CoCpL (L neutral), in the gas", "Ions by the loss of SMe2 from MCp(SMe2), in the gas", "Ions by the loss of L from CoCpL (L neutral), in the gas"], "method": {"program": "PySCF 2.15.1, with density fitting. Our own code converges most of its orbitals, by direct minimisation, moves the atoms, and does some of its sums in a faster order.", "structures": "Relaxed in ωB97X-D3(BJ) and def2-TZVP (def2-SVP on C and H past 12 atoms), with core potentials beyond Kr, and with diffuse s and p functions for an anion. Differences of its forces gave the harmonic vibrations. Hirshfeld's charges and spins rest on spherical, spin-restricted Hartree–Fock atoms in their ground configurations, with fractional fillings.", "search": "A neutral's shapes, conformers and spins were searched with the learned potential OrbMol-v2, and then with DFT. Each ion was relaxed in its likely spins, first in def2-SVP, from the neutral's structure, from forms that the potential proposed and, with up to 8 atoms, from stretched and bent ones. It's the lowest form that any start reached, even if its bonds changed. Other isomers weren't searched for, and may lie lower. DFT then also relaxed CoCp(SMe2)⁻ and Co(SMe2)⁻ from the potential's forms with an S–C bond of the dimethyl sulfide broken. No neutral had such a start, so an affinity to one of those forms includes the energy of its change of bonds. Whatever its spin, such a further form is given only if, with the shared terms, it's over 0.05 eV below the first in ωB97M-V, and below it in another functional too, or if the first search gave no form.", "energies": "Differences of single points on those structures, with all electrons and scalar relativity (X2C), in x2c-TZVPPall with diffuse s, p and d functions (on H, x2c-TZVPall with a diffuse s). Each electronic state is the lowest found in ωB97X-D3(BJ), and the other methods start from it. Open shells are unrestricted, and so is a singlet where that was found to lower it. The main method is ωB97M-V, whose VV10 term is added after convergence, and B2GP-PLYP is a double hybrid. Each species has the spin that is lowest in ωB97M-V, unless all three other functionals put another lower. PBE0, and r²SCAN more so, tend to spread a hole or an extra electron too widely, which makes such ions too stable. An anion counts only if it holds its electron, in ωB97M-V and at its own structure, since the energy of one that doesn't depends on the basis.", "shared_terms": "Every method's value includes the same spin–orbit shift, from two-component X2C with Boettger's screening, in a split-valence basis, with 30% exact and 70% non-collinear Slater exchange, whose spin part is scaled where a transition metal's spin would otherwise change. In tests that scaling itself lowered a state by up to 0.14 eV (2% of an ionisation energy), and which states had it isn't recorded. The shift can also miss much of a degenerate level's lowering, which matters most in small radicals of heavy metals. Adiabatic values and thresholds are for 0 K, with the same unscaled zero-point energies. Vertical ones have none. An affinity is positive where the anion lies below the neutral.", "neutrals_whose_search_was_refined_in_PBE0-D3(BJ)_in_dft": ["CoCp(SMe2)", "Cp", "CoCp", "Me2S"]}, "checks_against_measurements": ["On 24 measured vertical ionisation energies of transition metals' compounds (d⁰ and d¹⁰ halides and oxides, metallocenes and two carbonyls), ωB97M-V is off by a mean of 0.22 eV (2.3%), which passes the limit of 5% that was set beforehand, as do its trends. It had no case like this one, so this counts as unchecked.", "On 23 measured adiabatic ionisation energies of transition metals' compounds (small oxides, carbonyls, Cp compounds and three monofluorides), ωB97M-V is off by a mean of 0.22 eV (2.9%), which passes the limit of 5% that was set beforehand, as do its trends. It had no case like this one, so this counts as unchecked.", "On 36 measured adiabatic electron affinities of transition metals' compounds (mostly oxides and carbonyls, with only two halides), ωB97M-V is off by a mean of 0.20 eV (9.8%), which passes the limit of 12% that was set beforehand, as do its trends. It had no case like this one, so this counts as unchecked.", "On 14 measured vertical detachment energies (two thirds of them of metal halides' closed-shell anions), ωB97M-V is off by a mean of 0.13 eV (2.7%), but that is too few to judge. It gave no value for 1 more. Its mean signed error is -2.0%, and its largest is 0.22 eV. Its differences between related molecules are 17% off, and 5 of the 5 that are clearly not zero have the right sign. The other methods' mean errors are PBE0-D3(BJ) 11.1% on 14, r²SCAN-D4 15.0% on 14, B2GP-PLYP-D3(BJ) 5.4% on 14, CCSD(T) 1.2% on 14.", "On 16 measured thresholds of dissociative ionisation (of halomethanes, three hydrides and three carbonyls), ωB97M-V is off by a mean of 0.25 eV (2.1%), which passes the limit of 3% that was set beforehand, as do its trends. It had no case like this one, so this counts as unchecked.", "Vertical affinities and the other thresholds have no check of their own."], "check_of_the_search": "120 of these molecules, of up to 25 atoms, were drawn at random and calculated again from other starts, with twice the search. Of 63 main-group ones, 59 kept their ionisation energies and adiabatic affinity within 0.05 eV (about 0.5% of an ionisation energy), and in 1 a value changed by over 0.2 eV or only one search found the ion. Of 57 with a transition metal, 54 kept their ionisation energies and adiabatic affinity within 0.05 eV (about 0.5% of an ionisation energy), and in none a value changed by over 0.2 eV or only one search found the ion.", "check_in_a_second_code": "Psi4 1.11 repeated ωB97M-V's single points for 56 small molecules drawn at random, from its own first guess and with no search for the electronic state. Of 99 adiabatic ionisation energies and affinities, 88 agree within 0.02 eV (about 0.2% of an ionisation energy, or 1% of an affinity), and 9 differ by over 0.1 eV. In 8 of those Psi4's total energies are the higher, as they would be if it stopped in a higher state. The median difference is 0.3 meV. ", "doubts": ["Some of these results are doubtful; see the notes after them."], "ionisation": {"vertical_ionisation_energy": {"eV": {"ωB97M-V": 5.93, "PBE0-D3(BJ)": 5.84, "r²SCAN-D4": 6.04, "B2GP-PLYP-D3(BJ)": 6.33}, "agreement": "They agree on its sign, and span 0.49 eV (8% of ωB97M-V's).", "of_which_eV": {"spin–orbit": -0.01}}, "adiabatic_ionisation_energy": {"eV": {"ωB97M-V": 5.86, "PBE0-D3(BJ)": 5.78, "r²SCAN-D4": 5.99, "B2GP-PLYP-D3(BJ)": 6.27}, "agreement": "They agree on its sign, and span 0.49 eV (8% of ωB97M-V's).", "of_which_eV": {"zero-point": 0.03, "spin–orbit": 0.0}}, "the_ion's_relaxation_from_the_neutral's_structure_in_ωB97M-V_eV": -0.1, "the_orbital_that_is_emptied_in_ωB97M-V": {"percent_on": {"Co 3d": 91, "C 2p": 6}, "rms_radius_Å": 1.0, "without_that_electron_it_is_a": "quartet"}}, "attachment": {"adiabatic_electron_affinity": {"the_ion_is": "rearranged", "eV": {"ωB97M-V": 1.85, "PBE0-D3(BJ)": 1.74, "r²SCAN-D4": 1.68, "B2GP-PLYP-D3(BJ)": 1.41}, "agreement": "They agree on its sign, and span 0.44 eV (24% of ωB97M-V's).", "of_which_eV": {"zero-point": 0.16, "spin–orbit": 0.0}}, "anion's_vertical_detachment_energy": {"the_ion_is": "rearranged", "eV": {"ωB97M-V": 2.48, "PBE0-D3(BJ)": 2.21, "r²SCAN-D4": 1.87, "B2GP-PLYP-D3(BJ)": 2.45}, "agreement": "They agree on its sign, and span 0.61 eV (25% of ωB97M-V's).", "of_which_eV": {"spin–orbit": 0.0}}, "the_extra_electron's_orbital_in_the_relaxed_anion_in_ωB97M-V": {"percent_on": {"C 2p": 45, "S 3p": 28, "Co 3d": 19}, "rms_radius_Å": 2.4, "without_that_electron_it_is_a": "triplet"}, "notes": ["At the neutral's structure, CoCp(SMe2)⁻ isn't bound in these calculations, so no vertical affinity is given.", "CoCp(SMe2)⁻ has 1 stretched or broken C–S bond (3.56 Å) and 1 new Co–C contact at a bonding distance (2.03 Å).", "A spectrum is unlikely to show the adiabatic value, since that form is so unlike the neutral, and a barrier may lie between them.", "From starts with its ligands whole, no low form of CoCp(SMe2)⁻ was found that holds its electron.", "With its dipole of 4.3 D in ωB97M-V, the neutral may hold an electron very weakly at its own structure, farther out than these bases reach."]}, "breaking": {"a_threshold_is": "The least energy that an electron has to bring, for two parts at rest in their lowest forms. An ion can appear later than that, since no barrier or rate of breaking is calculated, and attachment happens only at the molecule's resonances, which aren't calculated either. A negative threshold means that the step gives out energy. To break a bond into neutrals or an ion pair, an electron usually has to excite the molecule first, which can take several eV more than the energy given. Only the breaks that are listed were calculated, and another, such as one within a ligand or the loss of H2 or HX, may need less.", "breaks": [{"parts": [{"species": "Co(SMe2)", "name": "(dimethyl sulfide)cobalt", "spins": {"Co(SMe2)": "quartet", "Co(SMe2)⁺": "triplet", "Co(SMe2)⁻": "triplet"}, "in_ωB97M-V_eV": {"adiabatic ionisation energy": 5.55, "adiabatic electron affinity, to Co(SMe2)⁻ (rearranged)": 3.22}, "notes": ["Co(SMe2)⁻ has 1 stretched or broken C–S bond (4.24 Å) and 1 new Co–C contact at a bonding distance (2.00 Å).", "In the search's def2-SVP, the lowest form with the neutral's bonds is a triplet 3.6 eV above the lowest of all, and may not be a minimum."]}, {"species": "Cp", "name": "cyclopentadienyl radical", "spins": {"Cp": "doublet", "Cp⁺": "triplet", "Cp⁻": "singlet"}, "in_ωB97M-V_eV": {"adiabatic ionisation energy": 8.32, "adiabatic electron affinity": 1.78}}], "thresholds": [{"bond dissociation energy at 0 K": "CoCp(SMe2) → Co(SMe2) + Cp", "eV": {"ωB97M-V": 3.73, "PBE0-D3(BJ)": 3.67, "r²SCAN-D4": 3.86, "B2GP-PLYP-D3(BJ)": 4.23}, "agreement": "They agree on its sign, and span 0.56 eV (15% of ωB97M-V's).", "of_which_eV": {"zero-point": -0.16, "spin–orbit": -0.01}}, {"dissociative ionisation": "e⁻ + CoCp(SMe2) → Co(SMe2)⁺ + Cp + 2 e⁻", "eV": {"ωB97M-V": 9.28, "PBE0-D3(BJ)": 9.29, "r²SCAN-D4": 9.66, "B2GP-PLYP-D3(BJ)": 9.46}, "agreement": "They agree on its sign, and span 0.38 eV (4% of ωB97M-V's).", "of_which_eV": {"zero-point": -0.14, "spin–orbit": 0.0}, "dissociation_energy_of_CoCp(SMe2)⁺_into_these_in_ωB97M-V_eV": 3.42}, {"dissociative ionisation": "e⁻ + CoCp(SMe2) → Co(SMe2) + Cp⁺ + 2 e⁻", "eV": {"ωB97M-V": 12.05, "PBE0-D3(BJ)": 11.91, "r²SCAN-D4": 12.06, "B2GP-PLYP-D3(BJ)": 12.42}, "agreement": "They agree on its sign, and span 0.51 eV (4% of ωB97M-V's).", "of_which_eV": {"zero-point": -0.08, "spin–orbit": -0.01}, "dissociation_energy_of_CoCp(SMe2)⁺_into_these_in_ωB97M-V_eV": 6.19}, {"dissociative attachment": "e⁻ + CoCp(SMe2) → Co(SMe2)⁻ (rearranged) + Cp", "eV": {"ωB97M-V": 0.51, "PBE0-D3(BJ)": 0.63, "r²SCAN-D4": 0.61, "B2GP-PLYP-D3(BJ)": 0.81}, "agreement": "They agree on its sign, and span 0.30 eV (59% of ωB97M-V's).", "of_which_eV": {"zero-point": -0.31, "spin–orbit": -0.01}, "dissociation_energy_of_CoCp(SMe2)⁻_into_these_in_ωB97M-V_eV": 2.36}, {"dissociative attachment": "e⁻ + CoCp(SMe2) → Co(SMe2) + Cp⁻", "eV": {"ωB97M-V": 1.95, "PBE0-D3(BJ)": 1.93, "r²SCAN-D4": 2.18, "B2GP-PLYP-D3(BJ)": 2.39}, "agreement": "They agree on its sign, and span 0.46 eV (24% of ωB97M-V's).", "of_which_eV": {"zero-point": -0.16, "spin–orbit": -0.01}, "dissociation_energy_of_CoCp(SMe2)⁻_into_these_in_ωB97M-V_eV": 3.79}, {"ion pair": "e⁻ + CoCp(SMe2) → Co(SMe2)⁺ + Cp⁻ + e⁻", "eV": {"ωB97M-V": 7.5, "PBE0-D3(BJ)": 7.56, "r²SCAN-D4": 7.97, "B2GP-PLYP-D3(BJ)": 7.62}, "agreement": "They agree on its sign, and span 0.47 eV (6% of ωB97M-V's).", "of_which_eV": {"zero-point": -0.14, "spin–orbit": 0.0}}]}, {"parts": [{"species": "CoCp", "name": "(cyclopentadienyl)cobalt", "spins": {"CoCp": "triplet", "CoCp⁺": "quartet", "CoCp⁻": "quartet"}, "in_ωB97M-V_eV": {"adiabatic ionisation energy": 6.74, "adiabatic electron affinity": 0.65}}, {"species": "Me2S", "name": "dimethyl sulfide", "spins": {"Me2S": "singlet", "Me2S⁺": "doublet"}, "in_ωB97M-V_eV": {"adiabatic ionisation energy": 8.57}, "notes": ["No form of Me2S⁻ was found that holds its electron and lies less than 1 eV above Me2S, in ωB97X-D3(BJ) and without zero-point energy."]}], "thresholds": [{"bond dissociation energy at 0 K": "CoCp(SMe2) → CoCp + Me2S", "eV": {"ωB97M-V": 1.35, "PBE0-D3(BJ)": 1.46, "r²SCAN-D4": 1.72, "B2GP-PLYP-D3(BJ)": 1.53}, "agreement": "They agree on its sign, and span 0.37 eV (27% of ωB97M-V's).", "of_which_eV": {"zero-point": -0.1, "spin–orbit": 0.0}}, {"dissociative ionisation": "e⁻ + CoCp(SMe2) → CoCp⁺ + Me2S + 2 e⁻", "eV": {"ωB97M-V": 8.08, "PBE0-D3(BJ)": 8.1, "r²SCAN-D4": 8.44, "B2GP-PLYP-D3(BJ)": 8.59}, "agreement": "They agree on its sign, and span 0.51 eV (6% of ωB97M-V's).", "of_which_eV": {"zero-point": -0.05, "spin–orbit": 0.0}, "dissociation_energy_of_CoCp(SMe2)⁺_into_these_in_ωB97M-V_eV": 2.22}, {"dissociative ionisation": "e⁻ + CoCp(SMe2) → CoCp + Me2S⁺ + 2 e⁻", "eV": {"ωB97M-V": 9.91, "PBE0-D3(BJ)": 9.9, "r²SCAN-D4": 10.1, "B2GP-PLYP-D3(BJ)": 10.05}, "agreement": "They agree on its sign, and span 0.20 eV (2% of ωB97M-V's).", "of_which_eV": {"zero-point": -0.14, "spin–orbit": 0.0}, "dissociation_energy_of_CoCp(SMe2)⁺_into_these_in_ωB97M-V_eV": 4.05}, {"dissociative attachment": "e⁻ + CoCp(SMe2) → CoCp⁻ + Me2S", "eV": {"ωB97M-V": 0.69, "PBE0-D3(BJ)": 0.66, "r²SCAN-D4": 0.72, "B2GP-PLYP-D3(BJ)": 0.75}, "agreement": "They agree on its sign, and span 0.09 eV (13% of ωB97M-V's).", "of_which_eV": {"zero-point": -0.15, "spin–orbit": 0.0}, "dissociation_energy_of_CoCp(SMe2)⁻_into_these_in_ωB97M-V_eV": 2.54}, {"ion pair": "e⁻ + CoCp(SMe2) → CoCp⁻ + Me2S⁺ + e⁻", "eV": {"ωB97M-V": 9.26, "PBE0-D3(BJ)": 9.1, "r²SCAN-D4": 9.1, "B2GP-PLYP-D3(BJ)": 9.27}, "agreement": "They agree on its sign, and span 0.17 eV (2% of ωB97M-V's).", "of_which_eV": {"zero-point": -0.2, "spin–orbit": 0.0}}]}], "notes": ["In ωB97M-V the lowest dissociative ionisation here is e⁻ + CoCp(SMe2) → CoCp⁺ + Me2S + 2 e⁻, at 8.08 eV. It's the lowest in the other methods too.", "In ωB97M-V the lowest dissociative attachment here is e⁻ + CoCp(SMe2) → Co(SMe2)⁻ (rearranged) + Cp, at 0.51 eV. Another is lower in B2GP-PLYP-D3(BJ).", "Of the thresholds given, the lowest whose ion keeps its own bonds is e⁻ + CoCp(SMe2) → CoCp⁻ + Me2S, at 0.69 eV."]}, "structures": [{"species": "CoCp(SMe2)", "spin": "triplet", "⟨S²⟩_in_ωB97M-V": 2.02, "spins_relaxed": ["singlet", "triplet"], "in_ωB97X-D3(BJ)": {"parts": [{"part": "Co", "count": 1, "Hirshfeld_charge_e": 0.03, "Hirshfeld_spin": 1.85}, {"part": "Cp", "count": 1, "distances_Å": {"Co–C": [2.121, 2.152, 2.155, 2.208, 2.212]}, "Hirshfeld_charge_e": -0.26, "Hirshfeld_spin": 0.11}, {"part": "SMe2", "count": 1, "distances_Å": {"Co–S": 2.219}, "Hirshfeld_charge_e": 0.23, "Hirshfeld_spin": 0.04}], "angles_degrees": {"Cp–Co–S": [144]}, "zero_point_energy_eV": 4.409, "atoms_Å": "Co 0.000 0.000 0.000; C 1.436 -0.073 1.606; C 0.823 1.210 1.659; C 1.088 1.875 0.423; C 1.862 1.004 -0.391; C 2.084 -0.210 0.338; H 1.430 -0.818 2.403; H 0.271 1.620 2.506; H 0.769 2.883 0.154; H 2.248 1.234 -1.385; H 2.690 -1.056 0.014; C -2.520 0.718 -1.976; S -2.191 0.206 -0.283; C -2.611 1.724 0.577; H -2.261 -0.125 -2.630; H -1.896 1.584 -2.239; H -3.585 0.959 -2.101; H -3.670 1.972 0.415; H -1.960 2.541 0.238; H -2.430 1.545 1.645"}}, {"species": "CoCp(SMe2)⁺", "spin": "quartet", "⟨S²⟩_in_ωB97M-V": 3.76, "spins_relaxed": ["doublet", "quartet"], "electronic_energies_of_other_low_spins_over_this_one_eV": {"doublet": {"ωB97M-V": 0.5, "PBE0-D3(BJ)": 0.52, "r²SCAN-D4": 0.24, "B2GP-PLYP-D3(BJ)": 0.59, "note": "This is a mixture of spins (⟨S²⟩ is 0.99 in ωB97M-V), so the pure doublet's gap may differ much."}}, "starts_relaxed": {"by the learned potential": 52, "by DFT": 6}, "in_ωB97X-D3(BJ)": {"parts": [{"part": "Co", "count": 1, "Hirshfeld_charge_e": 0.38, "Hirshfeld_spin": 2.56}, {"part": "Cp", "count": 1, "distances_Å": {"Co–C": [2.125, 2.136, 2.19, 2.208, 2.247]}, "Hirshfeld_charge_e": 0.17, "Hirshfeld_spin": 0.38}, {"part": "SMe2", "count": 1, "distances_Å": {"Co–S": 2.288}, "Hirshfeld_charge_e": 0.45, "Hirshfeld_spin": 0.06}], "angles_degrees": {"Cp–Co–S": [146]}, "zero_point_energy_eV": 4.438, "atoms_Å": "Co 0.000 0.000 0.000; C -1.466 -1.082 -1.314; C -1.626 0.324 -1.459; C -1.943 0.869 -0.178; C -1.973 -0.209 0.762; C -1.672 -1.414 0.054; H -1.219 -1.784 -2.111; H -1.530 0.888 -2.388; H -2.157 1.917 0.038; H -2.221 -0.130 1.822; H -1.629 -2.415 0.485; C 2.192 -1.591 -1.842; S 2.181 -0.248 -0.645; C 3.053 -0.979 0.750; H 1.637 -1.243 -2.723; H 3.234 -1.792 -2.126; H 1.722 -2.492 -1.428; H 2.565 -1.904 1.085; H 3.062 -0.238 1.561; H 4.087 -1.183 0.442"}}, {"species": "CoCp(SMe2)⁻", "spin": "quartet", "⟨S²⟩_in_ωB97M-V": 3.76, "spins_relaxed": ["doublet", "quartet"], "electronic_energies_of_other_low_spins_over_this_one_eV": {"doublet": {"ωB97M-V": 0.02, "PBE0-D3(BJ)": 0.04, "r²SCAN-D4": -0.39, "B2GP-PLYP-D3(BJ)": 0.08}}, "starts_relaxed": {"by the learned potential": 48, "by DFT": 7}, "in_ωB97X-D3(BJ)": {"parts": [{"part": "Co", "count": 1, "Hirshfeld_charge_e": 0.26, "Hirshfeld_spin": 2.57}, {"part": "Cp", "count": 1, "distances_Å": {"Co–C": [2.31, 2.322, 2.449, 2.477, 2.561]}, "Hirshfeld_charge_e": -0.46, "Hirshfeld_spin": 0.2}, {"part": "SMe2", "count": 1, "distances_Å": {"Co–S": 2.321}, "Hirshfeld_charge_e": -0.8, "Hirshfeld_spin": 0.23}], "angles_degrees": {"Cp–Co–S": [126]}, "zero_point_energy_eV": 4.245, "atoms_Å": "Co 0.000 0.000 0.000; C 0.964 0.629 2.003; C 0.453 -0.692 2.170; C -0.969 -0.611 2.196; C -1.334 0.751 2.053; C -0.145 1.518 1.916; H 2.018 0.903 1.934; H 1.052 -1.600 2.260; H -1.658 -1.454 2.286; H -2.353 1.135 1.973; H -0.090 2.598 1.765; C -1.524 0.141 -1.341; S 1.991 -0.403 -1.122; C 1.414 -1.118 -2.688; H -1.707 -0.852 -1.801; H -1.280 0.837 -2.167; H -2.481 0.473 -0.894; H 2.270 -1.285 -3.362; H 0.701 -0.449 -3.192; H 0.912 -2.087 -2.531"}}], "notes_on_the_results": {"doubts": ["The methods disagree on the spin of CoCp(SMe2)⁻: the doublet is lower in r²SCAN-D4, by up to 0.39 eV. The relaxed CoCp(SMe2)⁻ is taken as the quartet in every method.", "The methods disagree on the spin of Co(SMe2): the doublet is lower in B2GP-PLYP-D3(BJ), by up to 0.23 eV. The relaxed Co(SMe2) is taken as the quartet in every method.", "In the reference determinant of B2GP-PLYP-D3(BJ), Co(SMe2)⁻ is a mixture of spins (⟨S²⟩ is 2.23, against 2.00 for a pure triplet), which makes B2GP-PLYP-D3(BJ) less sure.", "CoCp⁻ keeps 1 imaginary mode, of up to 175i cm⁻¹, which pushing the atoms that way didn't remove.", "In ωB97M-V, CoCp(SMe2) at the anion's structure is a mixture of spins (⟨S²⟩ is 2.23, against 2.00 for a pure triplet), and no energy is corrected for that."]}, "run_times": ["ωB97X-D3(BJ) relaxations of a neutral species, with its vibrations, and its single points in four functionals and with spin–orbit coupling, and its ions at that structure, its Hartree–Fock orbitals and its dipole in small fields, in PySCF, 2 runs (11 to 20 atoms): 2,187 to 3,875 s each on 8 vCPUs (AMD EPYC, Intel Xeon).", "search over the ions' shapes, conformers and spins, with the learned potential OrbMol-v2, 5 runs (9 to 20 atoms): 28 to 205 s each on 4 vCPUs (AMD EPYC).", "ωB97X-D3(BJ) relaxations of a cation, with its vibrations, and its single points in four functionals and with spin–orbit coupling, in PySCF, 2 runs (11 to 20 atoms): 2,150 to 2,237 s each on 8 vCPUs (AMD EPYC, Intel Xeon).", "ωB97X-D3(BJ) relaxations of an anion, in PySCF (20 atoms): 6,768 s on 8 vCPUs (AMD EPYC).", "ωB97X-D3(BJ) relaxations of an anion, with its vibrations, and its single points in four functionals and with spin–orbit coupling, in PySCF, 2 runs (11 to 20 atoms): 3,677 to 4,052 s each on 8 vCPUs (Intel Xeon).", "search over shapes, conformers and spins, with the learned potential OrbMol-v2 (10 atoms): 34 s on 4 vCPUs (AMD EPYC).", "ωB97X-D3(BJ) relaxations of a neutral species, with its vibrations, and its single points in four functionals and with spin–orbit coupling, and its ions at that structure, its Hartree–Fock orbitals and its dipole in small fields, in PySCF, 3 runs (9 to 10 atoms): 157 to 1,679 s each on 4 vCPUs (AMD EPYC).", "ωB97X-D3(BJ) relaxations of a cation, with its vibrations, and its single points in four functionals and with spin–orbit coupling, in PySCF, 3 runs (9 to 10 atoms): 149 to 1,008 s each on 4 vCPUs (AMD EPYC).", "ωB97X-D3(BJ) relaxations of an anion, with its vibrations, and its single points in four functionals and with spin–orbit coupling, in PySCF, 3 runs (10 atoms): 441 to 2,678 s each on 4 vCPUs (AMD EPYC).", "ωB97X-D3(BJ) relaxations of an anion, in PySCF (9 atoms): 109 s on 4 vCPUs (AMD EPYC)."]}